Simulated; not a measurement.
{"film": "amorphous Ga₂O₃", "defect": "one added H", "series": "Added H atoms in amorphous Ga₂O₃, from site to site", "method": "Plane-wave PAW DFT in our DFT code, at the one k-point (¼, ¼, ¼) and at the film's own fixed lattice. r²SCAN found the structures, with the middle of a smooth cutoff at 330 eV in the searches and then at 540 eV. HSE06, DD-PBE0 and HISS are single points at those structures, at 510 eV. DD-PBE0 has 1/ε∞ = 0.307 of exact exchange, by the film's calculated ε∞, and HISS is a double range-separated hybrid. An even number of electrons was relaxed without spin, and then tested for a lower magnetic state in r²SCAN, but in the hybrids only at saddles with a narrow gap. \"HSE06, relaxed\" is no single point, but has each structure converged again in HSE06. At each charge DFT relaxed starting structures about the site, and for a full shell that stayed there a learned potential proposed more. The lowest form at the site was taken, which needn't be the lowest in the cell. Where hops were searched, it then settled, step by step, into any lower minimum that it reaches with its electrons kept, either over less than 0.2 eV or, if that minimum is no hop away, by a way no higher than its lowest hop. Values are for the settled form unless they say otherwise. H was searched throughout one sphere, of radius 3.5 Å about an O, so its forms lie at different places. At +1 it's a hydroxyl. At −1 it was searched as H⁻ on metal, and separately as a hydroxyl beside two electrons that metals trap within 4.2 Å of the H, and a level takes the lower of those in each method unless it says otherwise. That second search mostly began by drawing two metals together as the O between them made way. It had no learned potential, hops or settling, so how fast its form arises is unknown, and charge 0 wasn't started from it. A formation energy has the Fermi level at the conduction edge, counts O from ½O₂ and H from ½H₂ at rest, and has Kumagai and Oba's correction for a charge's images. A level (q/q′) is the Fermi level at which those charges tie. Levels are counted from the same method's conduction edge in the perfect cell, with its atoms at rest, so a negative one is in the gap and a positive one in the band. That edge is at Γ, from a 2×2×2 mesh. Electrons that spread over more than a quarter of the atoms are the band's, and give no value. Atoms' shares and charges, lengths and harmonic wavenumbers are r²SCAN's. A free energy adds the ideal gas and three modes for each atom that comes or goes, and no other change in the film's vibrations or edges. To see whether the glass itself had relaxed, each full shell's form was undone, with any missing O put back in the best of up to 25 holes. A form one hop away wasn't, and may include such a gain. It's the end of one of the lowest few hops, and others may end lower. In, Ga and Zn count as bonded to O within 2.65, 2.35 and 2.5 Å, and to H within 2.45, 2.2 and 2.25. A bond to O is broken or made if it passes that by 0.15 Å on both sides. Coordinates are in Å from the O, the vacant site, the H or the middle of two H.", "film's_making": "The film is modelled by 8 cubic, periodic and stoichiometric cells of 180 atoms, with no surface and no hydrogen of their own. A learned potential cooled each from a melt, at 10 K/ps from 1,900 to 700 K, at no pressure. r²SCAN relaxed the cells to zero pressure, though a cube keeps a shear stress of about 1 GPa, and aged them: it put a vacancy (neutral, and +2) or a proton at each O, or a hydride beside each metal atom, relaxed, undid that and relaxed again, and kept any form that was over 0.04 eV lower with no O–O or metal–metal bond. A wider search can still find lower ones. A sputtered or ALD film isn't made so, and its structure may differ.", "known_errors": "At 34 sites r²SCAN's search was repeated with twice the effort and another seed. Of their 60 forms, 49 kept their energy within 0.05 eV. Seven came out lower, by up to 0.4 eV (about 30% of r²SCAN's gap), and four higher, by up to 0.75. Forms in five compositions were relaxed again in cells eight times as large, in r²SCAN at the lower cutoff and with no new search. Some bare vacancies then gave their electrons to the band, and fell by 0.4 to 1.5 eV (30% of r²SCAN's gap or more), so the small cell can hold forms that a film wouldn't. They were all three neutral ones whose filled level lay within 0.3 eV of the conduction edge, three of 13 from there to 0.7, and seven of nine at +1 within 0.6, but none of 13 deeper forms. With electrons kept at the defect, 39 levels moved by 0.05 eV (root mean square; 4% of that gap), and 81 formation energies by 0.06, but 20 others, in which more than five atoms move over 0.5 Å, by 0.18 (15%). At the same structures, 16 r²SCAN levels differed in VASP by 0.04 eV, and 40 formation energies by 0.07 (root mean squares; 3 and 5% of the gap). From each method's conduction edge, 29 levels lay on average 0.57 eV higher in r²SCAN than in the RPA with G₀W₀'s edge, and 0.40 higher in HSE06 (19 and 14% of G₀W₀'s gap). DD-PBE0's and HISS's differed from the RPA's by 2 and 5% of it (root mean squares), though their gaps are 17% wider. Those tests were made before the hydroxyl was searched at −1. With about twice the starts its energy stayed within 0.05 eV at 17 of 24 sites, fell at six, by up to 0.3 eV (about 25% of r²SCAN's gap), and rose at one, by 0.4. A site then also starts from the whole cell's other minima, which lowered about one in eight, by a median of 0.3 eV and up to 1.2. Others may be missed by as much. In cells eight times as large, 20 forms with two electrons trapped beside one H were relaxed again too. Five of the nine whose filled level lay over r²SCAN's conduction edge or within 0.3 eV of it gave them to the band, but none of 11 deeper ones. With their electrons kept, their levels moved by 0.05 eV (root mean square; 3% of r²SCAN's gap). With the hydroxyl, 13 r²SCAN levels differed in VASP by 0.02 eV (2% of the gap), and 11 lay on average 0.57 eV over the RPA's, HSE06's 0.36 over, DD-PBE0's 0.04 under and HISS's 0.06 over (19, 12, 1 and 2% of G₀W₀'s gap). The correction for images puts its whole charge at the H, which by a model of two point charges lowers its level by about 0.02 eV.", "lab_check": "We found no measured thermodynamic level or formation energy of this defect in an amorphous film, so those and their trends with composition are unchecked. r²SCAN and HSE06 make H a shallow donor in crystalline ZnO, In₂O₃ and β-Ga₂O₃, as H or muonium is observed to be, while DD-PBE0 and HISS put its (+1/−1) level 0.3 eV under β-Ga₂O₃'s conduction edge. In dense amorphous InGaZnO₄ each method makes the lowest H⁺ stabler than the lowest H⁻ up to the conduction edge, in all eight cells, and in HSE06 no neutral atom was stable at any of 58 sites, as measured carriers and muons imply. A hydroxyl beside two trapped electrons, which was searched after that check, is stabler than the cell's lowest H⁺ at the edge in one of them in DD-PBE0 and HISS, and in none in r²SCAN or HSE06. With no bar set, H⁻'s filled level there (at the 50 or so sites where it stood out from the valence band) was on average 27% shallower in HSE06 than a measured state that grows with H but may be OH's, and 3 to 6% deeper in HISS and DD-PBE0. Five of hydrogen's harmonic wavenumbers in crystalline ZnO and In₂O₃ were 5.3% from measured ones in r²SCAN (root mean square, with the stretches' anharmonicity taken out), which just misses our bar of 5%. HSE06's gap of amorphous InGaZnO₄ is 21% under measured ones, and DD-PBE0's and HISS's are 8 to 9% over.", "cell": {"atoms": "Ga72 O108", "side_Å": 12.8, "film's_density_g/cm³": 5.26}, "site": "cell 7, site 179, an O that was chosen at random, apart from its cell's others", "cell's_gap_eV": {"r²SCAN": 2.29, "HSE06": 3.44, "DD-PBE0": 4.74, "HISS": 4.49, "HSE06, relaxed": 3.46}, "calculated_static_permittivity_in_the_correction": 11.1, "charges": [{"charge": "+1", "starting_structures": "63, of which 13 went to another place or bonding", "hydrogen_is": "a hydroxyl", "hydrogen": [{"nearest_O_Å": 1.021, "next_O_Å": 1.52, "between_those_O_Å": 2.52, "nearest_O's_metals": "Ga at 1.85 Å (4 O), Ga at 1.93 Å (5 O)", "Bader_charge_e": 0.62}], "from_the_chosen_site_Å": 2.62, "film's_change": {"furthest_move": "Ga by 0.47 Å", "bonds_broken": "2 Ga–O", "bonds_made": "1 Ga–O"}, "atoms_within_3.5_Å_xyz": "H 0.00 0.00 0.00; O -0.62 -0.30 0.75; O 0.74 0.13 -1.32; Ga 0.81 -1.71 -1.36; Ga -2.23 -0.73 -0.05; Ga -0.41 0.80 2.33; Ga -0.62 1.05 -2.20; O -1.89 -0.25 -1.83; O 1.43 0.83 2.25; O -0.60 -2.72 -0.60; O -1.18 2.30 1.52; O 1.63 2.55 0.02; Ga 2.72 1.00 0.97; O -0.86 2.69 -1.31; O 1.82 -2.54 -0.05; Ga -0.06 3.29 0.32; O -1.20 -0.78 3.15; O 3.31 0.62 -0.82", "H's_wavenumbers_cm⁻¹": [2610, 1332, 1113], "formation_energy_eV": {"r²SCAN": -0.3, "HSE06": -0.12, "DD-PBE0": 0.38, "HISS": 0.24, "HSE06, relaxed": -0.1}, "of_which_the_images'_correction_in_r²SCAN_eV": 0.12, "to_add_for_a_free_energy_eV": {"for its H, against 0.05 bar of H₂": {"100 °C": 0.43, "250 °C": 0.56}}}, {"charge": "0", "searched_without": "any start from the hydroxyl beside trapped electrons, which with one electron may be a form too, and the lowest", "starting_structures": "2, of which 1 trapped their charge elsewhere in the film and 1 gave electrons to the conduction band", "no_form": "r²SCAN found none here, and the hybrids weren't tried."}, {"charge": "−1", "searched_as": "H⁻ on metal", "starting_structures": "45, of which 12 went to another place or bonding and 6 gave electrons to the conduction band", "hydrogen_is": "H on metal", "hydrogen": [{"nearest_O_Å": 2.28, "its_metals": "Ga at 1.57 Å (3 O), Ga at 1.85 Å (4 O)", "Bader_charge_e": -0.44}], "from_the_chosen_site_Å": 2.61, "film's_change": {"furthest_move": "O by 1.51 Å", "move_over_0.5_Å": "4 O", "bonds_broken": "2 Ga–O", "bonds_made": "3 Ga–O"}, "atoms_within_3.5_Å_xyz": "H 0.00 0.00 0.00; Ga 0.02 -0.17 1.56; Ga -0.32 -1.20 -1.37; O -1.85 1.26 0.43; O 1.52 -1.28 -1.13; O -1.06 0.22 -2.28; O 1.66 -0.92 1.97; O -0.95 -1.70 1.93; O -1.80 -2.04 -0.67; Ga -1.64 1.82 -1.42; O 2.42 1.43 0.51; Ga 2.56 0.35 -1.20; O -0.15 1.46 2.50; Ga -0.65 2.70 1.17; O -0.35 2.94 -0.69; O 1.49 1.51 -2.34", "H's_wavenumbers_cm⁻¹": [1943, 980, 747], "highest_filled_Kohn–Sham_level_with_over_8%_on_H,_where_near_or_over_the_valence_edge_eV": {"HSE06": -3.16, "DD-PBE0": -4.42, "HISS": -4.12, "HSE06, relaxed": -3.17}, "formation_energy_eV": {"r²SCAN": 0.92, "HSE06": 0.72, "DD-PBE0": 0.17, "HISS": 0.34, "HSE06, relaxed": 0.7}, "of_which_the_images'_correction_in_r²SCAN_eV": 0.09, "to_add_for_a_free_energy_eV": {"for its H, against 0.05 bar of H₂": {"100 °C": 0.34}}}, {"charge": "−1", "searched_as": "a hydroxyl beside two trapped electrons", "starting_structures": "86, of which 14 went to another place or bonding, 9 trapped their charge elsewhere in the film and 3 gave electrons to the conduction band", "hydrogen_is": "a hydroxyl", "hydrogen": [{"nearest_O_Å": 0.988, "next_O_Å": 1.63, "between_those_O_Å": 2.61, "nearest_O's_metals": "Ga at 1.96 Å (5 O), Ga at 1.99 Å (5 O)", "Bader_charge_e": 0.62}], "trapped_electrons": {"of_the_highest_filled_level": "Ga with 3 O has 22% (and gains 0.65 e), Ga with 4 O has 20% (and gains 0.56 e)", "closest_of_those_metals": "Ga–Ga at 2.41 Å, against 3.27 in the perfect film"}, "from_the_chosen_site_Å": 3.0, "film's_change": {"furthest_move": "O by 2.44 Å", "move_over_0.5_Å": "4 O and 1 Ga", "bonds_broken": "5 Ga–O", "bonds_made": "3 Ga–O"}, "atoms_within_3.5_Å_xyz": "H 0.00 0.00 0.00; O -0.84 -0.16 -0.49; O 1.46 -0.05 0.73; Ga -1.16 -2.07 -0.20; Ga -2.53 0.42 0.39; Ga 2.46 0.67 -0.68; Ga 0.59 0.82 2.47; Ga 2.02 -1.84 0.51; O 0.38 -2.71 0.71; O 1.73 -0.03 -2.25; O -0.65 -0.68 2.68; O -1.87 1.80 1.49; O -2.59 -1.43 0.83; O -0.33 -2.28 -2.04; Ga -1.18 2.24 -1.98; O 0.75 2.57 1.80; O -0.21 3.15 -0.67; O -2.73 1.45 -1.26; Ga 0.66 1.22 -3.17", "H's_wavenumbers_cm⁻¹": [3215, 1064, 924], "trapped_electrons'_Kohn–Sham_level_eV": {"r²SCAN": -1.46, "HSE06": -2.23, "DD-PBE0": -3.39, "HISS": -2.95, "HSE06, relaxed": -2.24}, "formation_energy_eV": {"r²SCAN": 0.38, "HSE06": 0.2, "DD-PBE0": -0.26, "HISS": 0.05, "HSE06, relaxed": 0.18}, "of_which_the_images'_correction_in_r²SCAN_eV": 0.1, "to_add_for_a_free_energy_eV": {"for its H, against 0.05 bar of H₂": {"100 °C": 0.44}}, "relaxed_at_+1,_in_r²SCAN_at_the_lower_cutoff": {"over_the_form_given_at_+1_eV": 1.33, "film's_furthest_atom_from_its_first_place_Å": 2.37}}], "level_(+1/−1)_from_the_conduction_edge_eV": {"r²SCAN": 0.34, "HSE06": 0.16, "DD-PBE0": -0.32, "HISS": -0.09, "HSE06, relaxed": 0.14}, "that_level_with_each_form_at_−1_eV": {"searched as H⁻ on metal": {"r²SCAN": 0.61, "HSE06": 0.42, "DD-PBE0": -0.11, "HISS": 0.05, "HSE06, relaxed": 0.4}, "searched as a hydroxyl beside two trapped electrons": {"r²SCAN": 0.34, "HSE06": 0.16, "DD-PBE0": -0.32, "HISS": -0.09, "HSE06, relaxed": 0.14}}, "stable_charge_at_the_conduction_edge,_before_any_hop": {"r²SCAN": "+1", "HSE06": "+1", "DD-PBE0": "−1", "HISS": "−1", "HSE06, relaxed": "+1"}, "those_methods_agree_on_it": false, "notes": ["In the first form at −1, the film doesn't go back once the defect is undone, but in r²SCAN stays 0.54 eV over where it began.", "In the second form at −1, the film doesn't go back once the defect is undone, but in r²SCAN stays 1.11 eV over where it began."], "note_on_the_runs": "A run of rough relaxations has up to four, with the time of all and the steps of the longest.", "run_times": ["rough r²SCAN relaxations of a search, in our DFT code, 32 runs (180 to 181 atoms): 111 to 627 s each on 8 vCPUs (AMD EPYC).", "relaxations with a learned potential, and not DFT, 2 runs (181 atoms): 7 to 8 s each on one shared H100.", "r²SCAN relaxation and single point, in our DFT code, 5 runs (180 to 181 atoms): 159 to 476 s each on 8 vCPUs (AMD EPYC, Intel Xeon).", "single points in HSE06, DD-PBE0, HISS, with the search for lower states, in our DFT code, 3 runs (180 to 181 atoms): 37 to 50 s each on one H200.", "HSE06 relaxation and single point, in our DFT code, 3 runs (180 to 181 atoms): 19 to 27 s each on one H200.", "r²SCAN force constants by finite differences, in our DFT code, 3 runs (181 atoms): 266 to 1,264 s each on 8 vCPUs (AMD EPYC, Intel Xeon).", "the molecule H₂ in each method, in our DFT code (2 atoms): 47 s on one H200.", "rough r²SCAN relaxations of a search, in our DFT code, 24 runs (180 to 181 atoms): 266 to 3,228 s each on 4 vCPUs (AMD EPYC, Intel Xeon).", "single points in HSE06, DD-PBE0, HISS, with the search for lower states, in our DFT code (181 atoms): 44 s on one H100.", "HSE06 relaxation and single point, in our DFT code (181 atoms): 28 s on one H100.", "rough r²SCAN relaxations of a search, in our DFT code (180 atoms): 12 s on one H200.", "r²SCAN relaxation and single point, in our DFT code (180 atoms): 14 s on one H200.", "single points in r²SCAN, HSE06, DD-PBE0, HISS, with the search for lower states, in our DFT code (180 atoms): 116 s on one H200.", "single points in HSE06, with the search for lower states, in our DFT code (180 atoms): 36 s on one H200."]}